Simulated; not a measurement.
{"formula": "MnPd", "space_group": "P4/mmm", "property": "relaxed structure and ground state", "method": {"name": "BEEF-vdW", "program": "VASP 6.6.1", "in_general": "The crystal is relaxed with density functional theory in VASP, a plane-wave PAW code, using BEEF-vdW, a nonlocal van der Waals functional that was trained on molecules, solids and surfaces, with spin. DFT starts from a learned potential's guess (PET-MAD or PET-OMat) where that lies near the starting structure, and from the starting structure too where the guess goes far. A few collinear magnetic orders are tried wherever a moment survives, and the relaxation keeps the starting symmetry unless such an order lowers it. All this is at 0 K, for perfectly ordered crystals, without zero-point energy, spin–orbit coupling or a Hubbard U. VASP gives the energies, forces and stresses, and our own optimiser moves the atoms and the cell, with the stress corrected for the finite cutoff."}, "structure": {"cell": {"a": 2.868, "c": 3.706}, "sites": [["Mn", "1a", 0, 0, 0], ["Pd", "1d", 0.5, 0.5, 0.5]], "relaxed_in": "BEEF-vdW", "starting_structure": "a calculated one from the Materials Project", "before_relaxation": {"space_group": "Pm-3m", "cell": {"a": 3.11}, "sites": [["Mn", "1a", 0, 0, 0], ["Pd", "1b", 0.5, 0.5, 0.5]]}}, "values": {"volume_Å3_per_atom": 15.24, "density_g_per_cm3": 8.79, "formation_energy_eV_per_atom": -0.381, "band_gap_eV": 0.0, "magnetic_order": "antiferromagnetic", "net_spin_moment_μB_per_formula_unit": 0.0, "largest_atomic_spin_moment_μB": 3.98}, "measured": ["Measured at an unlisted temperature: a = 2.877 Å and c = 3.585 Å (Philosophical Magazine, Serie 8 16, 1063, 1967; COD 1522067). The relaxed volume is 2.7% larger."], "notes_on_the_results": {"notes": ["Relaxed MnPd: space group P4/mmm, 2 atoms in the primitive cell, 15.24 Å³ per atom, 8.79 g/cm³", "The crystal began in space group Pm-3m with 2 atoms in the primitive cell, and lost some of that symmetry.", "Neighbours: Mn has 8 Pd at 2.75 Å and 4 Mn at 2.87 Å [cuboctahedron]. Pd has 8 Mn at 2.75 Å and 4 Pd at 2.87 Å [cuboctahedron].", "Formation energy: −0.381 eV per atom, from α-Mn (space group I-43m, taken as ferrimagnetic, unlike the real metal) and fcc Pd (space group Fm-3m, ferromagnetic in BEEF-vdW, unlike the real metal).", "Magnetism: antiferromagnetic, with no net moment. Spins are opposed in all of the Mn–Mn pairs at 2.87 Å and in none at 3.71 Å. The spins form alternating (110) layers, 2.0 Å apart. The moments within atomic spheres, whose radii are about 0.4 of each atom's shortest bond and so grow with it, are Mn ±3.98 μB.", "This is the lowest state found from seven collinear starts. On the structure relaxed from parallel spins, rougher runs with fewer k-points give the states these energies in meV per Mn, by the share of Mn–Mn pairs that are opposed: all at 3.16 Å, −38; this order (2/3 at 3.16 Å), −16.8; half at 3.16 Å, −9.7; 1/3 at 3.16 Å, −4.9; parallel, 0. With each relaxed and with the full k-points, this state lies 187 meV per Mn below parallel spins. The order that is lowest in the list was relaxed too, and ended clearly higher. The list leaves out further states, from +7.1 up.", "This order ends lower than in the list, after a relaxation that strains the crystal by up to 15.9%.", "Band gap (BEEF-vdW): none, so it is a metal. Its electrons could fill whole bands, but these overlap the next by at least 1.53 eV. The density of states at the Fermi level, averaged over about 0.1 eV, is 0.16 per eV per atom."]}, "run_times": {"this_calculation": ["VASP, BEEF-vdW single point, 11 runs (spin-polarised, light settings): from 16 s (2 atoms, 128 k-points) to 3.2 min (8 atoms, 432 k-points) on 16 vCPUs, summing to 11 min.", "The learned potential PET-OMat, finite-difference Hessian to precondition DFT's relaxation, 6 runs: from 6 s (2 atoms) to 9 s (4 atoms) on 4 vCPUs (AMD EPYC), summing to 44 s.", "VASP, BEEF-vdW relaxation, 6 runs (spin-polarised): from 89 s (2 atoms, 1,458 k-points, 3 steps) to 7.4 min (4 atoms, 1,764 k-points, 5 steps) on 16 vCPUs, summing to 21 min.", "VASP, BEEF-vdW single point with band energies (4 atoms, 1,764 k-points, bands at 183 k-points, spin-polarised): 3.3 min on 16 vCPUs (AMD EPYC).", "Together these used 9.5 vCPU-hours."]}}